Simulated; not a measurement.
{"formula": "Mg6SnBi2", "space_group": "Immm", "property": "electric field gradients and quadrupole couplings", "method": {"name": "r²SCAN+rVV10", "program": "dft", "known_error": "In our tests on 74 crystals, 83 quadrupole couplings of various elements lay typically 10% from the measured ones, and within 25% four times in five, though small ones can be far off."}, "notes": ["The gradients are for atoms at rest. Vzz is the tensor's principal value of largest size. A coupling is the size of eQVzz/h, for the isotope's tabulated quadrupole moment Q (Stone, IAEA, INDC(NDS)-0833, 2021, and for Bi arXiv:2503.19488). A site's number counts its element's sites in the structure's order. The gradients are calculated with harder PAW data than usual, which can change the gradients at elements other than Bi by about a tenth.", "Spin–orbit coupling is left out, which can move the gradients at and beside Sn and Bi. In our tests it moved some heavy elements' by next to nothing, and Bi's in Bi₂Se₃ by over half."], "caution": "Some of these results are doubtful; see the notes after them.", "values": {"sites": {"Mg1": {"Vzz_1e21_V_per_m2": -0.47, "asymmetry": 0.53, "isotope": "25Mg", "quadrupole_coupling_size_MHz": 2.25, "highest_NQR_line_MHz": 0.644}, "Mg2": {"Vzz_1e21_V_per_m2": -1.04, "asymmetry": 0.54, "isotope": "25Mg", "quadrupole_coupling_size_MHz": 4.99, "highest_NQR_line_MHz": 1.43}, "Sn": {"Vzz_1e21_V_per_m2": 11.2, "asymmetry": 0.51}, "Bi": {"Vzz_1e21_V_per_m2": 24.9, "asymmetry": 0.42, "Vzz_axis": "along a", "isotope": "209Bi", "quadrupole_coupling_size_MHz": 254, "highest_NQR_line_MHz": 41.7}}}, "structure": {"cell": {"a": 5.311, "b": 6.687, "c": 14.041}, "sites": [["Mg", "4g", 0, 0.2236, 0], ["Mg", "8l", 0, 0.2336, 0.3393], ["Sn", "2b", 0, 0.5, 0.5], ["Bi", "4j", 0.5, 0, 0.3326]], "relaxed_in": "r²SCAN+rVV10", "starting_structure": "a calculated one from the Alexandria database"}, "ground_state": {"method": "r²SCAN+rVV10", "program": "dft", "energy_above_hull_meV_per_atom": 123, "magnetic_order": "none"}, "notes_on_the_results": {"notes": ["By Löwdin's projections, Bi's p orbital along the axis of Vzz holds 1.55 electrons, and the two across it 1.65 each on average. These counts move charge from anions to cations, so they compare only between sites with like neighbours, and to about 0.03 electron. In our tests an imbalance of under 0.2 electron followed the gradient poorly.", "At Mg1, Mg2 and Sn, a coarser mesh of k-points may change the gradient by up to a quarter, or by 0.04 × 10²¹ V/m² where it is small."]}, "run_times": {"this_property": ["r²SCAN+rVV10 single point with electric field gradients, 2 runs (9 atoms, 800 eV cutoff): 46 s (768 k-points) and 70 s (1,728 k-points) on 16 vCPUs (AMD EPYC).", "r²SCAN+rVV10 single point (9 atoms, 360 k-points): 15 s on 16 vCPUs (AMD EPYC).", "Together these used 35 vCPU-minutes."]}}